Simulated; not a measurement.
{"series": "CH3CCHCCH2*, on the clean faces of conductors", "what_changes": "the face", "about": "These values are gathered from the members' own records, and the series may have further members that aren't given here. A pair of members is compared in the methods that have both. The methods disagree on it if two put it in opposite orders, each by more than any stated margin, and it's otherwise too close to tell if one is within that margin. Signs are counted likewise. A percentage is null where the mean size is within the margin. Agreement between methods doesn't show that they're right.", "quantities": [{"quantity": "the energy of 5 CH4(g) → CH3CCHCCH2* + 7 H2(g), in eV", "methods_and_checks": ["Plane-wave PAW DFT. rev-vdW-DF2 made the structures and vibrations, from starts that learned potentials proposed, and r²SCAN+rVV10, optB88-vdW and RPBE are single points on those structures. optB88-vdW is close kin to rev-vdW-DF2, so their agreement shows little, and RPBE has no dispersion, so it binds large fragments too weakly. A star marks what is adsorbed. Each fragment is alone in its cell on a clean face, where a film that grows is crowded and rough. Energies are electronic, with no zero-point energy unless they say so. Against 9 binding energies of H, O and small molecules on Ru, Rh and Ir, derived from measurements, the mean absolute error was 0.33 eV (29% of the mean size) in rev-vdW-DF2, 0.49 (43%) in r²SCAN+rVV10, 0.33 (29%) in optB88-vdW and 0.29 (25%) in RPBE. In rev-vdW-DF2, all of them were too strong. RPBE's error is mostly that of NH₃ and two alkanes, which it binds too weakly or not at all. In rev-vdW-DF2, 7 differences between them of over 0.2 eV (0.61 on average) were 25% off, and 100% had the right sign. So rev-vdW-DF2 missed our pass mark (0.2 eV and 25%, with differences under 50% off and 85% right in sign). Trends between faces are barely tested. No measured case had a halogen, a precursor or a large ligand, or was on Mo or a compound."], "members": [{"member": "Al₃Sc(111)", "rev-vdW-DF2": 4.77, "r²SCAN+rVV10": 5.39, "optB88-vdW": 4.69, "RPBE": 6.49}, {"member": "CoAl(110)", "rev-vdW-DF2": 4.48, "r²SCAN+rVV10": 4.9, "optB88-vdW": 4.56, "RPBE": 6.19}, {"member": "CoSi(100)", "rev-vdW-DF2": 4.45, "r²SCAN+rVV10": 4.83, "optB88-vdW": 4.57, "RPBE": 6.25}, {"member": "CoSi₂(110)", "rev-vdW-DF2": 4.0, "r²SCAN+rVV10": 4.35, "optB88-vdW": 4.0, "RPBE": 5.68}, {"member": "IrAl(110)", "rev-vdW-DF2": 4.75, "r²SCAN+rVV10": 5.21, "optB88-vdW": 4.85, "RPBE": 6.37}, {"member": "NiAl(100)", "rev-vdW-DF2": 3.75, "r²SCAN+rVV10": 4.34, "optB88-vdW": 3.6, "RPBE": 5.24}, {"member": "NiAl(110)", "rev-vdW-DF2": 5.33, "r²SCAN+rVV10": 5.79, "optB88-vdW": 5.3, "RPBE": 7.14}, {"member": "NiSi(111)", "rev-vdW-DF2": 4.01, "r²SCAN+rVV10": 4.42, "optB88-vdW": 4.02, "RPBE": 5.63}, {"member": "NiSi₂(111)", "rev-vdW-DF2": 4.6, "r²SCAN+rVV10": 5.06, "optB88-vdW": 4.54, "RPBE": 6.11}, {"member": "Ni₂Al₃(10-11)", "rev-vdW-DF2": 4.2, "r²SCAN+rVV10": 4.83, "optB88-vdW": 4.07, "RPBE": 5.62}, {"member": "PtSi(011)", "rev-vdW-DF2": 4.28, "r²SCAN+rVV10": 4.66, "optB88-vdW": 4.17, "RPBE": 5.47}, {"member": "RhAl(110)", "rev-vdW-DF2": 4.95, "r²SCAN+rVV10": 5.44, "optB88-vdW": 4.95, "RPBE": 6.84}, {"member": "RuAl(100)", "rev-vdW-DF2": 5.1, "r²SCAN+rVV10": 5.97, "optB88-vdW": 4.87, "RPBE": 6.23}, {"member": "ScSi(010)", "rev-vdW-DF2": 4.78, "r²SCAN+rVV10": 5.44, "optB88-vdW": 4.73, "RPBE": 6.57}, {"member": "η₂-CuAl(001)", "rev-vdW-DF2": 4.93, "r²SCAN+rVV10": 5.66, "optB88-vdW": 4.7, "RPBE": 6.27}, {"member": "θ-CuAl₂(001)", "rev-vdW-DF2": 4.47, "r²SCAN+rVV10": 5.13, "optB88-vdW": 4.27, "RPBE": 5.76}, {"member": "θ-CuAl₂(101)", "rev-vdW-DF2": 5.23, "r²SCAN+rVV10": 5.66, "optB88-vdW": 5.14, "RPBE": 6.75}], "agreement": {"margin": 0.05, "all methods but RPBE": {"on_each_member's_sign": {"agree": 17, "disagree": 0}, "on_each_pair's_order": {"agree": 111, "disagree": 11, "too_close_to_tell": 14}}, "all methods": {"on_each_member's_sign": {"agree": 17, "disagree": 0}, "on_each_pair's_order": {"agree": 101, "disagree": 23, "too_close_to_tell": 12}}, "r²SCAN+rVV10 against rev-vdW-DF2": {"on_each_member's_sign": {"agree": 17, "disagree": 0}, "on_each_pair's_order": {"agree": 119, "disagree": 4, "too_close_to_tell": 13}, "mean_difference": 0.529, "mean_absolute_difference_as_percent_of_the_mean_size": 11.5, "mean_absolute_difference_in_changes_between_members_as_percent_of_their_mean_size": 31.2}, "optB88-vdW against rev-vdW-DF2": {"on_each_member's_sign": {"agree": 17, "disagree": 0}, "on_each_pair's_order": {"agree": 120, "disagree": 2, "too_close_to_tell": 14}, "mean_difference": -0.0618, "mean_absolute_difference_as_percent_of_the_mean_size": 2.1, "mean_absolute_difference_in_changes_between_members_as_percent_of_their_mean_size": 23.9}, "RPBE against rev-vdW-DF2": {"on_each_member's_sign": {"agree": 17, "disagree": 0}, "on_each_pair's_order": {"agree": 109, "disagree": 14, "too_close_to_tell": 13}, "mean_difference": 1.56, "mean_absolute_difference_as_percent_of_the_mean_size": 34.0, "mean_absolute_difference_in_changes_between_members_as_percent_of_their_mean_size": 50.1}}}]}